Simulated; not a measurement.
{"series": "Core levels of the products of the adsorption of the carboxylic acids, RCOOH, on amorphous Al₂O₃ with 7.2 OH per nm²", "what_changes": "the group R", "about": "These values are gathered from the members' own records, and the series may have further members that aren't given here. A pair of members is compared in the methods that have both. The methods disagree on it if two put it in opposite orders, each by more than any stated margin, and it's otherwise too close to tell if one is within that margin. Signs are counted likewise. A percentage is null where the mean size is within the margin. Agreement between methods doesn't show that they're right.", "quantities": [{"quantity": "O 1s binding energy from the clean face's vacuum level, in eV", "methods_and_checks": ["Plane-wave PAW DFT in VASP 6.6.1, as the difference of total energies with and without a core hole, corrected on a surface for the hole's periodic images. Each functional takes the same structure, which r²SCAN+rVV10 in our DFT code relaxed, mostly from a learned potential's proposal. Each element's binding energies are tied to one measured line, so the functionals' agreement on their size shows little, and it's their changes between members that test them. The runs have a frozen core, and on our test molecules r²SCAN's 2p shifts of Al, Si, P and S were on average 6 to 7% larger than all-electron PySCF's, by up to 0.6 eV, and some metals' were off by as large a share or more. A small shift whose initial- and final-state parts nearly cancel can be off by a larger one. A member with unlike atoms of an element gives the sort that its note names. Unless the quantity names an element, that atom can be of another element from one member to the next, as the one that binds comes first. Outside metals each face has its own zero, its vacuum level, so a change of binding energy between faces includes that of their potentials, and spectra wouldn't show it as it stands. Members can differ in their site and coverage, and their own records have the known errors."], "members": [{"member": "HCOOH", "note": "1s of O in CHO2, bonded to C, and to Al of the surface", "r²SCAN": 537.77, "HSE06": 537.74, "PBEsol": 537.79}, {"member": "CF3COOH", "note": "1s of O in C2F3O2, bonded to C, and to Al of the surface; its sort is unchecked against measurements", "r²SCAN": 537.92, "HSE06": 537.9, "PBEsol": 537.91}], "agreement": {"margin": 0.1, "all methods": {"on_each_member's_sign": {"agree": 2, "disagree": 0}, "on_each_pair's_order": {"agree": 1, "disagree": 0}}, "HSE06 against r²SCAN": {"on_each_member's_sign": {"agree": 2, "disagree": 0}, "on_each_pair's_order": {"agree": 1, "disagree": 0}, "mean_difference": -0.025, "mean_absolute_difference_as_percent_of_the_mean_size": 0.0, "mean_absolute_difference_in_changes_between_members_as_percent_of_their_mean_size": 6.7}, "PBEsol against r²SCAN": {"on_each_member's_sign": {"agree": 2, "disagree": 0}, "on_each_pair's_order": {"agree": 1, "disagree": 0}, "mean_difference": 0.005, "mean_absolute_difference_as_percent_of_the_mean_size": 0.0, "mean_absolute_difference_in_changes_between_members_as_percent_of_their_mean_size": 20.0}}}, {"quantity": "shift of the named atom's line from the free molecule's, in eV", "methods_and_checks": ["Plane-wave PAW DFT in VASP 6.6.1, as the difference of total energies with and without a core hole, corrected on a surface for the hole's periodic images. Each functional takes the same structure, which r²SCAN+rVV10 in our DFT code relaxed, mostly from a learned potential's proposal. Each element's binding energies are tied to one measured line, so the functionals' agreement on their size shows little, and it's their changes between members that test them. The runs have a frozen core, and on our test molecules r²SCAN's 2p shifts of Al, Si, P and S were on average 6 to 7% larger than all-electron PySCF's, by up to 0.6 eV, and some metals' were off by as large a share or more. A small shift whose initial- and final-state parts nearly cancel can be off by a larger one. A member with unlike atoms of an element gives the sort that its note names. Unless the quantity names an element, that atom can be of another element from one member to the next, as the one that binds comes first. Outside metals each face has its own zero, its vacuum level, so a change of binding energy between faces includes that of their potentials, and spectra wouldn't show it as it stands. Members can differ in their site and coverage, and their own records have the known errors."], "members": [{"member": "HCOOH", "note": "1s of O in CHO2, bonded to C, and to Al of the surface; counted from free HCOOH's O bonded to C", "r²SCAN": -1.11, "HSE06": -1.13, "PBEsol": -1.18}, {"member": "CF3COOH", "note": "1s of O in C2F3O2, bonded to C, and to Al of the surface; counted from free CF3COOH's O bonded to C; its sort is unchecked against measurements", "r²SCAN": -1.54, "HSE06": -1.6, "PBEsol": -1.57}], "agreement": {"margin": 0.1, "all methods": {"on_each_member's_sign": {"agree": 2, "disagree": 0}, "on_each_pair's_order": {"agree": 1, "disagree": 0}}, "HSE06 against r²SCAN": {"on_each_member's_sign": {"agree": 2, "disagree": 0}, "on_each_pair's_order": {"agree": 1, "disagree": 0}, "mean_difference": -0.04, "mean_absolute_difference_as_percent_of_the_mean_size": 3.0, "mean_absolute_difference_in_changes_between_members_as_percent_of_their_mean_size": 9.3}, "PBEsol against r²SCAN": {"on_each_member's_sign": {"agree": 2, "disagree": 0}, "on_each_pair's_order": {"agree": 1, "disagree": 0}, "mean_difference": -0.05, "mean_absolute_difference_as_percent_of_the_mean_size": 3.8, "mean_absolute_difference_in_changes_between_members_as_percent_of_their_mean_size": 9.3}}}, {"quantity": "C 1s binding energy from the clean face's vacuum level, in eV", "methods_and_checks": ["Plane-wave PAW DFT in VASP 6.6.1, as the difference of total energies with and without a core hole, corrected on a surface for the hole's periodic images. Each functional takes the same structure, which r²SCAN+rVV10 in our DFT code relaxed, mostly from a learned potential's proposal. Each element's binding energies are tied to one measured line, so the functionals' agreement on their size shows little, and it's their changes between members that test them. The runs have a frozen core, and on our test molecules r²SCAN's 2p shifts of Al, Si, P and S were on average 6 to 7% larger than all-electron PySCF's, by up to 0.6 eV, and some metals' were off by as large a share or more. A small shift whose initial- and final-state parts nearly cancel can be off by a larger one. A member with unlike atoms of an element gives the sort that its note names. Unless the quantity names an element, that atom can be of another element from one member to the next, as the one that binds comes first. Outside metals each face has its own zero, its vacuum level, so a change of binding energy between faces includes that of their potentials, and spectra wouldn't show it as it stands. Members can differ in their site and coverage, and their own records have the known errors."], "members": [{"member": "HCOOH", "note": "1s of C in CHO2, bonded to H and 2 O; its own record has a doubt. Its energy was slow to settle, probably as electrons drifted into a level that the hole pulls down, so every functional's value may include some or all of that transfer. Its values, but for PBEsol's, are from a second start, which stops sooner, with less transfer of electrons, and where a transfer is real the first may be the better.", "HSE06": 294.5, "PBEsol": 293.98}, {"member": "CF3COOH", "note": "1s of C in C2F3O2, bonded to 2 O and C; its own record has a doubt; its sort is unchecked against measurements. Its energy was slow to settle, probably as electrons drifted into a level that the hole pulls down, so every functional's value may include some or all of that transfer. Its values, but for PBEsol's, are from a second start, which stops sooner, with less transfer of electrons, and where a transfer is real the first may be the better.", "HSE06": 294.9, "PBEsol": 294.34}]}, {"quantity": "shift from the substrate's own line, of a surface atom that the species has changed, in eV", "methods_and_checks": ["Plane-wave PAW DFT in VASP 6.6.1, as the difference of total energies with and without a core hole, corrected on a surface for the hole's periodic images. Each functional takes the same structure, which r²SCAN+rVV10 in our DFT code relaxed, mostly from a learned potential's proposal. Each element's binding energies are tied to one measured line, so the functionals' agreement on their size shows little, and it's their changes between members that test them. The runs have a frozen core, and on our test molecules r²SCAN's 2p shifts of Al, Si, P and S were on average 6 to 7% larger than all-electron PySCF's, by up to 0.6 eV, and some metals' were off by as large a share or more. A small shift whose initial- and final-state parts nearly cancel can be off by a larger one. A member with unlike atoms of an element gives the sort that its note names. Unless the quantity names an element, that atom can be of another element from one member to the next, as the one that binds comes first. Outside metals each face has its own zero, its vacuum level, so a change of binding energy between faces includes that of their potentials, and spectra wouldn't show it as it stands. Members can differ in their site and coverage, and their own records have the known errors."], "members": [{"member": "HCOOH", "note": "2p3/2 of surface Al bonded to 4 O, and to O of the species", "r²SCAN": 0.58, "HSE06": 0.6, "PBEsol": 0.56}, {"member": "CF3COOH", "note": "2p3/2 of surface Al bonded to 4 O, and to O of the species; its sort is unchecked against measurements", "r²SCAN": 0.5, "HSE06": 0.51, "PBEsol": 0.48}], "agreement": {"margin": 0.1, "all methods": {"on_each_member's_sign": {"agree": 2, "disagree": 0}, "on_each_pair's_order": {"agree": 0, "disagree": 0, "too_close_to_tell": 1}}, "HSE06 against r²SCAN": {"on_each_member's_sign": {"agree": 2, "disagree": 0}, "on_each_pair's_order": {"agree": 0, "disagree": 0, "too_close_to_tell": 1}, "mean_difference": 0.015, "mean_absolute_difference_as_percent_of_the_mean_size": 2.8, "mean_absolute_difference_in_changes_between_members_as_percent_of_their_mean_size": null}, "PBEsol against r²SCAN": {"on_each_member's_sign": {"agree": 2, "disagree": 0}, "on_each_pair's_order": {"agree": 0, "disagree": 0, "too_close_to_tell": 1}, "mean_difference": -0.02, "mean_absolute_difference_as_percent_of_the_mean_size": 3.7, "mean_absolute_difference_in_changes_between_members_as_percent_of_their_mean_size": null}}}]}